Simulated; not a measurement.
{"formula": "HgZnSe2", "space_group": "Pna2_1", "property": "large polarons", "method": {"name": "r²SCAN+rVV10, by Fröhlich's model and Feynman's solution of it, from the band masses, the Born charges and the vibrations at Γ, with the response to a field in r²SCAN", "program": "dft", "known_error": "In our tests on six simple semiconductors and halides, the electrons' coupling lay within 20% of the value that follows from measurements in five (listed by Devreese, arXiv:cond-mat/0004497) and was half of it in CuCl (whose measured phonon we took from memory), and holes, edges of d or f bands and compounds of Pb, Bi or Po weren't tested."}, "notes": ["Spin–orbit coupling is left out. Where an edge is made of the levels of Hg or Se, other than s levels, it can change that carrier's mass severalfold, and the other values change with the mass.", "Masses are in electron masses, at the polar phonons' energy from each band edge, and α is the Fröhlich coupling. The model leaves out short-range forces, which can trap a carrier whatever its α.", "The remaining notes are on the crystal's structure and ground state.", "Without spin–orbit coupling, a narrow gap in r²SCAN+rVV10 of a compound of Sb, Te, Hg or Tl can be too wide as well as too narrow."], "caution": "Some of these results are doubtful; see the notes after them.", "structure": {"cell": {"a": 7.162, "b": 8.323, "c": 6.83}, "sites": [["Hg", "4a", 0.0875, 0.1241, 0], ["Zn", "4a", 0.0788, 0.6255, 0.0027], ["Se", "4a", 0.0678, 0.6113, 0.6452], ["Se", "4a", 0.0963, 0.1387, 0.6113]], "relaxed_in": "r²SCAN+rVV10", "starting_structure": "a calculated one from the Alexandria database"}, "values": {"electron_frohlich_coupling": null, "electron_polaron_binding_meV": null, "electron_polaron_mass_m_e": null, "hole_frohlich_coupling": null, "hole_polaron_binding_meV": null, "hole_polaron_mass_m_e": null, "mean_longitudinal_polar_phonon_meV": null}, "ground_state": {"method": "r²SCAN+rVV10", "program": "dft", "energy_above_hull_meV_per_atom": 20, "magnetic_order": "none"}, "notes_on_the_results": {"notes": ["A polar vibration is so soft that the coupling depends on small errors in the forces. The lowest polar one lies at 24 cm⁻¹, and its kinetic energy is 80% Hg and 18% Se. Adding (2.5 meV)² to the square of each vibration's energy changes the coupling by more than our limit of 8%.", "ε∞ is 8.50 and ε₀ is 14.5, and 1/ε∞ − 1/ε₀, as a mean over directions, is 0.0486. The longitudinal polar modes that screen most lie between 7 and 29 meV. One mean stands for them only roughly. Of all this, only ε∞ counts as a value.", "Electrons, at Γ: the conductivity mass is 0.052, and α uses ⟨√m⟩² = 0.052. Summed over the polar modes, α is 0.32, and with a mean phonon of 18 meV the length √(ħ/2mω) is 63.1 Å. The polaron is bound by 5.8 meV, and its mass is 0.055. None of these numbers for the electrons counts as a value, since they rest on that soft vibration.", "Holes, at Γ: the conductivity mass is 0.63, and α uses ⟨√m⟩² = 0.56, over 2 bands. Summed over the polar modes, α is 1.04, and with a mean phonon of 18 meV the length √(ħ/2mω) is 19.3 Å. The polaron is bound by 19.3 meV, and its mass is 0.81. With the band's anisotropy, the coupling is taken to add to the polaron's mass as α = 1.43 would in a round band. By direction and band, the masses run from about 0.051 to 1.5 or more, so one mass stands for them only roughly. None of these numbers for the holes counts as a value, since they rest on that soft vibration.", "With so narrow a calculated gap, ε∞ and a light band's mass can be far off, and the polarons' values with them."]}, "run_times": {"this_property": ["r²SCAN+rVV10 finite-difference Γ-point phonons with their ground state (16 atoms, 96 k-points): 7.8 min on 16 vCPUs (AMD EPYC).", "r²SCAN DFPT permittivity and Born charges with their ground state (16 atoms, 96 k-points, further k-points of its own for the field's response): 4.8 min on 16 vCPUs (Intel Xeon).", "r²SCAN+rVV10 single point with band energies (16 atoms, 72 k-points, bands at 56 k-points): 31 s on 16 vCPUs (AMD EPYC).", "Together these used 3.5 vCPU-hours."]}}